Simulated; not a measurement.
{"property": "binding of a point defect to a dislocation", "host": "Ge", "host_structure": "diamond-cubic", "dislocation": "Lomer edge dislocation", "burgers_vector": "1/2⟨110⟩, 4.02 Å long", "line": "⟨110⟩", "glide_plane": "{001}", "form": "5/7 ring (rings as seen along the line)", "defect": "interstitial Pd", "series": ["Interstitials at the Lomer edge dislocation in Ge, by defect", "Interstitial Pd at the dislocations of Ge, by dislocation", "Interstitial Pd at the Lomer edge dislocation in diamond-cubic elements, by host"], "definition": "The defect's energy in the perfect crystal less that at its best place found at the core, each over the same cell without it, so that a positive value means attraction. The defect is defined by the atoms added and removed, and may take any shape. The main value has the Fermi level 12% of the way up each method's own gap, which is about as near to the middle as the clean cores stay neutral in HSE06, and on each side the charge that HSE06 makes stable there, among those found. The cores' own bands keep their filling.", "cell": "A periodic cell of 560 atoms, 16.1 Å long along the line, has two straight dislocations of opposite sign. Each lies 20 Å from the nearest other, and the cell was strained to cancel its mean stress, except along the line. One dislocation takes the defect.", "method": "Plane-wave PAW DFT in our DFT code, at 0 K, with no vibrations or spin–orbit coupling. Every run has a cutoff of 330 eV (the middle of its fade, and below the program's default for many elements), with our DFT code's larger frozen core for Ge, and Gaussian smearing of 0.01 eV. r²SCAN relaxed the structures, at its own lattice. The values in HSE06 and a dielectric-dependent r²SCAN hybrid (5.6% exact exchange, which is 1/ε∞ in r²SCAN) are single points on those. Each supercell's energy follows our DFT code's search for lower electronic states, magnetic ones included. The reference is a perfect supercell of 576 atoms with the same length along the line. Forces are under 0.02 eV/Å, at the k-point (¼, ¼, ¼). Charged cells have Kumagai and Oba's correction, with r²SCAN's static permittivity (a mean of 17.7), and the two cells are aligned by the potential at the atoms farthest from the cores. A charge counts only where our own test finds its carriers bound to the defect, and not spread through the cell or along a core. A carrier that only a hybrid's own relaxation would trap is missed.", "search": "At the core the learned potential PET-MAD made 96 relaxations, from unlike hollows and other places and from random leaps. At each charge of the main search another learned potential relaxed 76 starts. In 40 more in all, the interstitial had changed places with a near atom. DFT relaxed 7 structures: the lowest of those, and at other charges its own lowest. The perfect crystal was searched likewise, with 5 in DFT.", "known_errors": "This kind of calculation missed its small check against measurements. In Si, r²SCAN binds neutral O 44% and neutral B 90% more strongly than measured, and neutral Au 53% more weakly, though measurements average over sites. A weaker check of sites, mostly against images of nitride alloys, passed with 9 of 10: in eight cases in GaN, AlN and diamond (four from one experiment) r²SCAN puts the solute on the observed side of the core, as its size alone would, and in GaN it picks the dislocation that gathers more Al, but not the one that gathers more Mg. Binding energies in other hosts, and the charge levels, are unchecked. In 15 repeats, a cell with 1.8 times the atoms changed r²SCAN's binding by 0.025 eV (3%) on average, and by up to 0.08 eV (20%) for a charged dopant in GaAs. In 5, a longer line changed it by 0.016 eV (1%) on average. In 29 random cases, two searches from different seeds, one twice as wide and neither with exchanges of atoms, gave main values within 0.05 eV in 25. For a vacancy and an interstitial in SiC they differed by 0.6 and 0.7 eV (19 and 66%). In 6 cases the energy at some charge differed by over 0.1 eV, so the other charges and the levels are less sure. On 67 bindings in 14 semiconductors, r²SCAN in VASP differed by 0.024 eV (2%) on average, and at most by 0.18 eV (43%), for Cu in InP. That leaves out five in which VASP ended in another spin state, and those in which it gave no value. In 58 tests of r²SCAN, PBEsol and RPBE on small cells, these settings gave forces within 0.5% of those at 600 eV with the default cores.", "doubts": ["Some of these results are doubtful; see the notes after them."], "charge": {"at_the_core": 0, "in_the_perfect_crystal": 0}, "binding_energy_eV": {"r²SCAN": 1.06, "HSE06": 1.0, "dielectric-dependent r²SCAN hybrid": 1.07}, "by_charge": {"+2": {"r²SCAN at the core": "leaves holes in a band", "r²SCAN in the perfect crystal": "leaves holes in a band"}, "0": {"r²SCAN at the core": "5 Ge at 2.46–2.60 Å, 0.0 μB", "r²SCAN in the perfect crystal": "6 Ge at 2.47–2.55 Å, 0.0 μB", "binding_eV": {"r²SCAN": 1.06, "HSE06": 1.0}}, "−2": {"r²SCAN at the core": "leaves electrons in a band", "r²SCAN in the perfect crystal": "leaves electrons in a band"}}, "charge_levels": {"about": "Transitions between the charges that count, in eV above the perfect crystal's valence edge, so with no shallow, hydrogen-like ones. HSE06 has only the charges that r²SCAN makes stable in or near its gap, at the core or in the crystal. The core's are given only within the window in which the clean core stays neutral, as judged by the clean array's bands and by opening a bond to trap two carriers.", "HSE06": {"crystal's_gap": 0.77, "in_the_perfect_crystal": "none found", "window": [0.05, 0.14], "at_the_core": "none found", "binding_eV_with_the_Fermi_level_at_the_window's_ends": [1.0, 1.0]}}, "by_place": {"about": "r²SCAN's binding at each unlike place that it relaxed, with the charge 0 there and in the perfect crystal. ", "columns": ["x from the core's middle (Å)", "y", "the clean site's volume (% over the crystal's)", "nearest atoms", "binding (eV)"], "rows": [[0.9, -2.3, 13.9, "5 Ge at 2.46–2.60 Å", 1.06], [-0.6, -0.8, 9.5, "4 Ge at 2.40–2.75 Å", 0.96], [-4.4, -0.7, 5.8, "7 Ge at 2.47–2.80 Å"], [-1.8, -3.6, 10.7, "6 Ge at 2.44–2.90 Å"]]}, "structures_in_r²SCAN": {"about": "Of the main states. Atoms are given in Å from the guest, with z along the line, and at the core y normal to {001}. The crystal's nearest neighbours are 2.46 Å apart. An interstitial's clean site is the six nearest atoms of the clean cell. A Löwdin charge depends on its basis, and suits only a comparison of the two places.", "clean_core": {"period_ang": 4.02, "in_8.03_ang_of_line": {"rings_of_3_4_5_or_7_atoms": {"5": 4, "7": 4}, "atoms_without_their_four_usual_neighbours": {}}, "shortest_and_longest_bonds_ang": {"Ge–Ge": [2.37, 2.69]}, "least_and_greatest_bond_angle_deg": [97, 129]}, "at_the_core": {"ang_from_the_core's_middle": 2.5, "side": "away from the extra half-plane (stretched)", "clean_site's_Voronoi_volume_percent_over_the_crystal's": 13.9, "electron's_potential_energy_at_the_clean_site_over_the_far_atoms'_eV": -0.19, "nearest_atoms": "5 Ge at 2.46–2.60 Å", "host_atoms_that_moved_over_0.3_bonds": 0, "Lowdin_charge_e": 0.35, "moment_added_to_the_cell_muB": 0.0, "atoms": ["Pd 0.00 0.00 0.00", "Ge -1.23 -0.74 1.99", "Ge -1.22 -0.74 -2.01", "Ge -1.06 -2.34 -0.01", "Ge 1.62 0.75 1.87", "Ge 1.61 0.74 -1.90", "Ge 2.13 2.23 -0.01", "Ge 1.11 -3.71 -0.01", "Ge 0.38 3.92 -0.01", "Ge -3.43 0.63 2.01", "Ge -3.43 0.63 -2.02", "Ge 3.28 -2.33 -0.01", "Ge 3.49 -0.85 1.98", "Ge 3.49 -0.85 -2.00", "Ge -3.73 2.05 0.00"]}, "in_the_perfect_crystal": {"nearest_atoms": "6 Ge at 2.47–2.55 Å", "host_atoms_that_moved_over_0.3_bonds": 0, "Lowdin_charge_e": 0.37, "moment_added_to_the_cell_muB": 0.0, "relaxation_volume_from_the_cell's_pressure_ang3": 15.0, "atoms": ["Pd 0.00 0.00 0.00", "Ge 0.42 -1.16 2.14", "Ge 0.42 -1.16 -2.14", "Ge -0.82 2.33 0.00", "Ge 0.40 1.41 2.08", "Ge 0.40 1.41 -2.08", "Ge 1.60 -1.98 0.00", "Ge -3.02 -1.07 0.00", "Ge -1.92 -1.93 2.05", "Ge -3.10 1.41 0.00", "Ge -1.92 -1.93 -2.05", "Ge 2.72 2.20 2.02", "Ge 2.72 2.20 -2.02", "Ge 3.88 -1.10 0.00", "Ge 3.85 1.36 0.00"]}}, "notes_on_the_results": {"doubts": ["In r²SCAN the clean cell would itself take up charge at that Fermi level, so the neutral line isn't the true reference there.", "Our DFT code warned of gap_may_close in HSE06 and the dielectric-dependent r²SCAN hybrid.", "So whatever happens over about 5 Å from a core may owe more to the cell than to a lone dislocation."]}, "run_times": ["r²SCAN relaxation of the host alone in the dipole's cell, with a search for lower electronic states, in our DFT code (560 atoms): 370 s on 32 vCPUs (AMD EPYC).", "a search of a defect's sites and shapes, with the learned potential PET-MAD, 2 runs (560 to 576 atoms): 299 to 437 s each on 16 vCPUs (AMD EPYC, Intel Xeon).", "r²SCAN relaxation of the defect in the dipole's cell, with a search for lower electronic states, in our DFT code, 7 runs (561 atoms): 39 to 62 s each on one H100.", "relaxations with a learned potential, and not DFT, 8 runs (561 to 577 atoms): 4 to 28 s each on one shared H100.", "HSE06 single point of the defect in the dipole's cell, with a search for lower electronic states, in our DFT code (561 atoms): 58 s on one H100.", "HSE06 single point of the host alone in the dipole's cell, with a search for lower electronic states, in our DFT code (560 atoms): 45 s on one H200.", "r²SCAN relaxation of carriers that the clean core traps, in the dipole's cell, with a search for lower electronic states, in our DFT code, 2 runs (560 atoms): 383 to 656 s each on 32 vCPUs (AMD EPYC).", "dielectric-dependent r²SCAN hybrid single point of the defect in the dipole's cell, with a search for lower electronic states, in our DFT code (561 atoms): 68 s on one H100.", "dielectric-dependent r²SCAN hybrid single point of the host alone in the dipole's cell, with a search for lower electronic states, in our DFT code (560 atoms): 55 s on one H200.", "r²SCAN relaxation of the host alone in the perfect supercell, with a search for lower electronic states, in our DFT code (576 atoms): 359 s on 32 vCPUs (AMD EPYC).", "r²SCAN relaxation of the defect in the perfect supercell, with a search for lower electronic states, in our DFT code, 5 runs (577 atoms): 41 to 51 s each on one H100.", "HSE06 single point of the defect in the perfect supercell, with a search for lower electronic states, in our DFT code (577 atoms): 58 s on one H100.", "HSE06 single point of the host alone in the perfect supercell, with a search for lower electronic states, in our DFT code (576 atoms): 46 s on one H200.", "dielectric-dependent r²SCAN hybrid single point of the defect in the perfect supercell, with a search for lower electronic states, in our DFT code (577 atoms): 70 s on one H100.", "dielectric-dependent r²SCAN hybrid single point of the host alone in the perfect supercell, with a search for lower electronic states, in our DFT code (576 atoms): 62 s on one H200."]}